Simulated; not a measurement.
{"material": "amorphous SiO₂/largely crystalline HfO₂ with an oxide layer of 50% In and 50% Sc", "family": "dipole layers between amorphous silica and largely crystalline hafnia", "design": {"dopant": "In", "codopant": "Sc", "share": 50}, "added_cations_1e14_per_cm2": {"In": 3.63, "Sc": 3.63}, "method": "Learned potentials made this structure. NEP89 quenched the two films, and PET-MAD relaxed them, and then, with every mass set to 25 u, melted the middle of the stack at 5000 K, held it at 3200 K for 4.5 ps, cooled it to 1400 K in 9 ps and then to 100 K, and relaxed it. r²SCAN at 500 eV (PAW, Γ point, dipole correction) then relaxed it for up to 12 steps, towards 0.12 eV/Å. Atoms tagged 0 stayed where the potentials put them, and those tagged 2 moved as one body. The undoped stacks' and crystalline oxides' values were calculated beforehand in the DFT code, with the same PAW files. A threshold shift is the vacuum step of a blank, which is the same stack with a layer of HfO₂, less this stack's.", "check_against_measurements": "This method missed its check: for six elements, differences between mean shifts were 0.32 V off, where 0.25 was allowed and predicting no change gives 0.44. That supports a large change's direction, and not its size. The other quantities are unchecked. No measured shift was compared for In. Measured with Sc alone, in other stacks: −0.05 V for a whole film of its oxide, with fixed charge taken out (Adachi et al., ECS Transactions 11(4), 157, 2007).", "limits": "There is no silicon channel, gate metal or fixed charge, and the layer was put at the interface by hand. The potentials have no explicit long-range electrostatics. PET-MAD's energies favour large dipoles more than r²SCAN's do, so it probably exaggerates differences between layers. The slab's free faces can set its gap. The melt's height is fixed by an assumed volume for each oxide, which the added thickness mostly repeats.", "note": "This is one small glass. Its step scatters from glass to glass by 0.6 to 1.2 V, depending on the layer, so only the mean of many is a prediction. A state's shares are as the DFT code divides it among the atoms, and another division would give other shares.", "zero_of_the_shifts": "The blank only adds HfO₂ to HfO₂, which should shift nothing, yet its vacuum step lies 0.26 ± 0.05 V from that of the stack with no layer, for an unknown cause. So the zero of these shifts is unsure by about that much, and those from the blank were mostly more negative than the measured ones. This layer's mean shift is negative from the blank and positive from the stack with no layer, so the calculation doesn't show which way it moves a threshold.", "threshold_shift_of_all_cells_V": {"mean": -0.08, "standard_error": 0.066, "cells": 127, "mean_from_the_stack_with_no_layer": 0.192}, "r2SCAN": {"vacuum_step_hafnia_less_silica_eV": -1.756, "slab_gap_eV": 2.935, "highest_filled_state_shares": {"Si": 0.01, "O": 0.96, "Hf": 0.01, "Sc": 0.01, "In": 0.01}, "lowest_empty_state_shares": {"Si": 0.02, "O": 0.52, "Hf": 0.13, "Sc": 0.04, "In": 0.3}, "threshold_shift_V": 0.596, "largest_force_left_eV_per_angstrom": 0.069, "dopants": {"In": {"effective_coordination_number": 4.63, "oxygen_bond_angstrom": 2.129, "share_of_its_oxygens_on_Si": 0.38, "share_of_its_oxygens_on_Hf": 0.5}, "Sc": {"effective_coordination_number": 4.91, "oxygen_bond_angstrom": 2.068, "share_of_its_oxygens_on_Si": 0.35, "share_of_its_oxygens_on_Hf": 0.6}}, "Si_O_Si_bridges": 43, "oxygens_on_one_Si": 10, "O_O_bonds": 0}, "structure_from_the_learned_potentials": {"cell_angstrom": [10.5, 10.5, 29.0], "elements": "Si Si O O Si O Si O Si Si O O O O O O Si O O Si O O Si O O O O O Si O O O O Si O O Si Si O O Si O Si Si O O Si Si O O O O O O Si O O O O O O O Si O O Si O Si Si O O Si O O O O O O Hf O Hf O O O Hf O O O O O O O Hf O O Hf O O O Hf O Hf Hf Hf Hf O Hf O Hf Hf O Hf O O O O O Hf O O Hf Hf O O Hf Hf O O O O O O O O O Hf Hf O O O Hf O Hf Hf O O Sc O O In In In O In O O O O O O Sc Sc Sc O", "tags": "01010000111000011101111001001111111001100001110001010110001110011110111022211112211121111122122211112122122121122121211221212111121112221121111211111111111111111111", "positions_angstrom": [[4.026, 0.804, 6.145], [8.849, 4.675, 10.397], [7.85, 9.579, 5.299], [8.067, 5.977, 9.827], [6.425, 9.243, 6.056], [7.815, 1.216, 8.512], [9.622, 6.257, 5.974], [5.628, 2.714, 8.792], [4.993, 7.932, 10.89], [2.822, 2.513, 10.625], [2.057, 5.593, 11.976], [0.784, 2.546, 5.454], [5.471, 4.987, 5.505], [0.204, 5.222, 5.274], [9.85, 6.064, 7.593], [6.005, 7.674, 9.639], [6.987, 2.168, 9.56], [1.796, 9.912, 9.534], [6.724, 6.075, 7.566], [6.635, 6.28, 9.16], [10.161, 4.354, 9.533], [3.575, 3.856, 10.155], [2.202, 4.221, 12.883], [9.876, 7.841, 5.627], [8.093, 5.905, 5.464], [4.967, 9.546, 11.121], [2.8, 4.302, 5.393], [1.184, 4.244, 7.466], [8.949, 6.408, 12.839], [6.053, 4.227, 14.628], [1.58, 6.095, 9.296], [2.065, 1.963, 9.318], [7.661, 2.752, 13.128], [4.733, 4.038, 9.063], [5.637, 5.158, 9.745], [3.598, 0.368, 7.678], [8.024, 10.09, 8.422], [2.098, 6.654, 10.735], [5.45, 7.201, 12.219], [4.524, 2.376, 5.989], [1.084, 0.961, 5.757], [5.212, 10.276, 5.672], [9.383, 9.387, 5.868], [8.712, 9.315, 11.434], [9.448, 5.189, 11.845], [3.906, 1.416, 11.046], [1.238, 4.073, 5.855], [2.177, 0.593, 8.467], [4.113, 4.438, 7.646], [5.227, 0.78, 13.156], [6.049, 7.687, 5.658], [3.539, 7.33, 10.47], [2.629, 0.649, 5.276], [8.17, 9.428, 9.892], [7.581, 4.028, 14.082], [6.734, 9.429, 7.659], [9.28, 9.691, 7.474], [1.032, 0.646, 7.345], [7.89, 3.366, 10.197], [1.918, 2.943, 11.885], [1.086, 7.85, 11.107], [10.432, 10.447, 5.176], [4.257, 4.004, 6.088], [6.474, 1.242, 10.777], [8.718, 7.762, 12.001], [1.227, 9.465, 11.014], [10.21, 9.953, 11.329], [0.467, 5.274, 8.486], [5.205, 0.587, 11.509], [7.806, 10.116, 12.486], [2.2, 10.001, 12.153], [6.55, 6.152, 5.972], [5.462, 9.807, 23.013], [7.928, 8.388, 21.67], [2.912, 9.931, 23.126], [3.781, 4.778, 17.398], [6.639, 8.216, 17.509], [0.103, 1.32, 21.062], [2.629, 6.532, 17.528], [10.435, 9.959, 23.169], [9.764, 1.384, 22.816], [6.849, 4.757, 17.797], [0.195, 8.237, 21.099], [1.47, 6.633, 15.757], [9.531, 4.722, 22.683], [6.507, 9.96, 19.404], [6.595, 1.916, 15.483], [1.356, 8.499, 17.43], [9.456, 5.514, 17.172], [1.419, 2.981, 19.398], [3.023, 6.588, 23.054], [7.952, 4.536, 21.499], [5.072, 1.194, 19.058], [0.527, 3.047, 22.962], [8.397, 6.414, 23.144], [6.683, 9.992, 21.443], [9.171, 1.113, 17.123], [1.324, 1.467, 17.225], [5.421, 4.887, 21.053], [2.718, 3.046, 17.84], [5.492, 1.332, 21.207], [5.128, 8.268, 18.947], [4.167, 8.271, 22.564], [1.857, 3.043, 21.437], [7.797, 10.218, 17.572], [2.68, 8.298, 21.15], [1.568, 9.994, 21.52], [1.344, 9.796, 15.132], [4.219, 1.084, 22.817], [10.426, 1.292, 18.786], [9.258, 6.691, 19.383], [9.589, 8.063, 22.721], [0.337, 6.474, 23.025], [5.35, 8.339, 20.972], [2.757, 4.836, 21.209], [9.224, 10.03, 19.091], [5.744, 1.775, 23.824], [5.191, 4.929, 19.002], [9.295, 8.287, 17.114], [8.614, 2.994, 23.525], [6.893, 6.363, 21.626], [10.445, 4.814, 18.853], [8.002, 0.904, 22.095], [4.278, 3.094, 19.313], [4.286, 4.972, 22.718], [7.921, 6.584, 17.919], [4.142, 9.926, 15.511], [5.22, 6.927, 15.048], [4.027, 6.551, 19.182], [3.443, 3.048, 22.887], [0.2, 4.817, 21.004], [9.365, 3.12, 18.712], [1.129, 4.047, 14.106], [5.515, 6.8, 23.0], [2.697, 1.18, 21.295], [1.65, 6.498, 21.455], [7.72, 0.866, 14.048], [1.21, 10.114, 19.465], [5.975, 4.327, 23.504], [3.901, 1.486, 17.382], [0.283, 8.211, 15.648], [6.765, 1.505, 18.116], [0.008, 8.432, 18.959], [6.804, 2.841, 22.585], [3.998, 9.98, 18.919], [6.601, 6.607, 19.536], [2.905, 10.061, 17.129], [2.837, 1.759, 14.626], [9.852, 6.748, 14.198], [3.176, 10.346, 13.801], [4.799, 2.545, 14.514], [0.833, 1.491, 15.12], [1.242, 4.454, 17.24], [7.834, 2.967, 16.992], [9.593, 1.027, 14.37], [3.752, 4.245, 13.428], [7.603, 5.598, 13.416], [1.351, 6.514, 19.172], [7.318, 9.861, 15.588], [3.927, 8.079, 17.216], [5.267, 5.804, 13.558], [0.094, 5.047, 15.463], [5.599, 8.616, 15.719], [8.734, 3.959, 15.254]]}, "structure_after_r2SCAN": {"cell_angstrom": [10.5, 10.5, 29.0], "elements": "Si Si O O Si O Si O Si Si O O O O O O Si O O Si O O Si O O O O O Si O O O O Si O O Si Si O O Si O Si Si O O Si Si O O O O O O Si O O O O O O O Si O O Si O Si Si O O Si O O O O O O Hf O Hf O O O Hf O O O O O O O Hf O O Hf O O O Hf O Hf Hf Hf Hf O Hf O Hf Hf O Hf O O O O O Hf O O Hf Hf O O Hf Hf O O O O O O O O O Hf Hf O O O Hf O Hf Hf O O Sc O O In In In O In O O O O O O Sc Sc Sc O", "tags": "01010000111000011101111001001111111001100001110001010110001110011110111022211112211121111122122211112122122121122121211221212111121112221121111211111111111111111111", "positions_angstrom": [[4.026, 0.804, 6.145], [8.838, 4.669, 10.378], [7.85, 9.579, 5.299], [8.057, 5.973, 9.816], [6.425, 9.243, 6.056], [7.815, 1.216, 8.512], [9.622, 6.257, 5.974], [5.628, 2.714, 8.792], [4.97, 7.972, 10.871], [2.805, 2.536, 10.615], [1.99, 5.617, 11.982], [0.784, 2.546, 5.454], [5.471, 4.987, 5.505], [0.204, 5.222, 5.274], [9.85, 6.064, 7.593], [5.978, 7.667, 9.63], [6.988, 2.168, 9.544], [1.773, 9.872, 9.473], [6.724, 6.075, 7.566], [6.621, 6.278, 9.155], [10.172, 4.362, 9.548], [3.544, 3.88, 10.131], [2.156, 4.227, 12.849], [9.876, 7.841, 5.627], [8.093, 5.905, 5.464], [4.909, 9.592, 11.037], [2.8, 4.302, 5.393], [1.184, 4.244, 7.466], [8.858, 6.435, 12.76], [5.99, 4.305, 14.615], [1.56, 6.125, 9.296], [2.049, 1.945, 9.334], [7.488, 2.835, 13.017], [4.73, 4.038, 9.061], [5.629, 5.156, 9.756], [3.598, 0.368, 7.678], [8.024, 10.09, 8.422], [2.07, 6.674, 10.737], [5.432, 7.324, 12.242], [4.524, 2.376, 5.989], [1.084, 0.961, 5.757], [5.212, 10.276, 5.672], [9.383, 9.387, 5.868], [8.684, 9.326, 11.39], [9.392, 5.171, 11.85], [3.919, 1.493, 11.076], [1.238, 4.073, 5.855], [2.177, 0.593, 8.467], [4.113, 4.438, 7.646], [5.252, 0.776, 13.119], [6.049, 7.687, 5.658], [3.521, 7.329, 10.492], [2.629, 0.649, 5.276], [8.13, 9.411, 9.869], [7.483, 4.104, 13.98], [6.734, 9.429, 7.659], [9.28, 9.691, 7.474], [1.032, 0.646, 7.345], [7.895, 3.361, 10.17], [1.856, 2.968, 11.841], [1.074, 7.876, 11.138], [10.432, 10.447, 5.176], [4.257, 4.004, 6.088], [6.484, 1.24, 10.758], [8.681, 7.767, 11.9], [1.187, 9.486, 10.952], [10.173, 9.97, 11.276], [0.467, 5.274, 8.486], [5.201, 0.61, 11.474], [7.774, 10.101, 12.446], [2.161, 10.121, 12.03], [6.55, 6.152, 5.972], [5.364, 9.939, 22.802], [7.83, 8.52, 21.459], [2.815, 10.063, 22.915], [3.695, 4.903, 17.195], [6.533, 8.333, 17.317], [0.003, 1.455, 20.854], [2.548, 6.653, 17.328], [10.338, 10.09, 22.958], [9.666, 1.516, 22.605], [6.762, 4.888, 17.625], [0.097, 8.362, 20.894], [1.392, 6.761, 15.572], [9.433, 4.854, 22.472], [6.395, 10.083, 19.192], [6.567, 1.964, 15.416], [1.255, 8.644, 17.233], [9.356, 5.621, 17.003], [1.328, 3.107, 19.192], [2.926, 6.72, 22.843], [7.854, 4.668, 21.288], [4.971, 1.339, 18.867], [0.43, 3.179, 22.752], [8.299, 6.546, 22.933], [6.586, 10.124, 21.232], [9.074, 1.238, 16.954], [1.233, 1.61, 17.014], [5.335, 4.998, 20.847], [2.628, 3.176, 17.633], [5.394, 1.464, 20.996], [5.022, 8.397, 18.746], [4.069, 8.402, 22.354], [1.759, 3.175, 21.226], [7.692, 10.367, 17.396], [2.582, 8.429, 20.939], [1.471, 10.126, 21.309], [1.266, 9.917, 14.934], [4.121, 1.216, 22.606], [10.342, 1.416, 18.58], [9.151, 6.811, 19.214], [9.491, 8.195, 22.51], [0.239, 6.606, 22.814], [5.25, 8.475, 20.771], [2.66, 4.968, 20.998], [9.122, 10.145, 18.896], [5.647, 1.906, 23.614], [5.09, 5.056, 18.801], [9.202, 8.379, 16.936], [8.517, 3.126, 23.314], [6.795, 6.494, 21.416], [10.354, 4.943, 18.667], [7.905, 1.036, 21.884], [4.156, 3.228, 19.121], [4.189, 5.103, 22.508], [7.83, 6.722, 17.74], [4.088, 10.019, 15.384], [5.046, 6.945, 15.006], [3.926, 6.668, 18.995], [3.346, 3.18, 22.677], [0.109, 4.944, 20.802], [9.278, 3.247, 18.543], [1.075, 4.011, 14.073], [5.418, 6.932, 22.79], [2.599, 1.311, 21.085], [1.553, 6.63, 21.245], [7.648, 0.942, 13.923], [1.114, 10.243, 19.258], [5.878, 4.459, 23.294], [3.838, 1.63, 17.166], [0.205, 8.345, 15.468], [6.7, 1.68, 18.026], [-0.095, 8.552, 18.756], [6.707, 2.973, 22.374], [3.899, 10.123, 18.729], [6.491, 6.744, 19.337], [2.807, 10.186, 16.955], [2.812, 1.839, 14.477], [9.746, 6.807, 14.111], [3.128, 10.432, 13.674], [4.773, 2.581, 14.488], [0.781, 1.683, 14.876], [1.156, 4.599, 17.068], [7.764, 3.112, 16.854], [9.521, 1.158, 14.198], [3.703, 4.266, 13.379], [7.483, 5.67, 13.315], [1.252, 6.647, 18.968], [7.255, 9.932, 15.421], [3.811, 8.213, 17.05], [5.169, 5.852, 13.501], [0.014, 5.163, 15.331], [5.528, 8.686, 15.513], [8.684, 4.042, 15.095]]}, "run_times": ["melt and quench of 2 cells with the learned potential PET-MAD, 64 runs (164 atoms): 2,557 to 7,213 s each on 4 vCPUs (AMD EPYC, Intel Xeon).", "r²SCAN relaxation, 128 runs (164 atoms): 101 to 719 s each on 16 vCPUs (AMD EPYC, Intel Xeon).", "HSE06 single point, 4 runs (164 atoms): 594 to 761 s each on 16 vCPUs (AMD EPYC, Intel Xeon)."]}